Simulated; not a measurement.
{"formula": "InGa3N4", "space_group": "Cm", "property": "band gap's change with temperature", "method": {"name": "the non-adiabatic theory of Allen, Heine and Cardona, with r²SCAN's electrons and harmonic phonons from displaced atoms in a supercell, and a learned potential's thermal expansion", "program": "VASP 6.6.1, with our DFT code for the Born charges, the electronic permittivity and the expansion's effect on the gap; UPET 0.3.1 for the learned potentials; phonopy 4.13.0 to test the phonons; and our own scripts for the force constants, the longest polar waves, Fröhlich's estimate and the expansion", "known_error": "In our tests on tetrahedral group IV, III–V and II–VI semiconductors, 12 slopes near 300 K were typically 12% off measurement, mostly too gentle, and 15 zero-point shifts 40% off (most against the values in Miglio et al., arXiv:2011.12765), mostly too large in size, but other crystals may err far more: in LiH the method missed nearly all of the gap's measured fall from 0 to 300 K."}, "notes": ["Each shift, and each change of the cell, is from the static crystal, whose atoms are at rest. A band edge's shift is positive upward in energy. The edges' wave vectors are the ground state's, and a real or warm crystal may order its valleys otherwise. Excitons, spin–orbit coupling and the phonons' anharmonicity are left out.", "The thermal expansion is by the quasi-harmonic approximation to first order, in the learned potential PET-OMAD, on a structure that the potential relaxed and DFT didn't. Its strains are put on the cell that is given, and DFT gives their effect on the gap.", "Such potentials' expansions are typically 10 to 20% off measurement, and sometimes far more, and they often err on which axis expands more.", "The phonons were calculated in one supercell, of 96 atoms and with one wave vector for its electrons, and interpolated to a mesh of 22×22×14, with a correction for longer polar waves.", "A broadening of the levels by 20 meV leaves the polar phonons' part of the slope unsure by about 20%, and usually too steep.", "The interpolation has the atoms' dipoles but not their quadrupoles, which overstates the piezoelectric coupling to sound, and can steepen the gap's fall by a few hundredths of a meV/K.", "Fröhlich's binding, αħω, is what the field of the polar phonons alone would give a carrier at its band edge, and is only for comparison. Its mass is the square of the mean of √m over directions and over the edge's bands, a polar phonon's energy from the edge.", "The gap at 300 K is the ground state's gap plus the shift, so it has that gap's error.", "The remaining notes are on the crystal's structure and ground state.", "The gap in r²SCAN is typically 20 to 30% too narrow, by our tests."], "structure": {"cell": {"a": 12.063, "b": 3.266, "c": 5.681, "beta": 117.8}, "sites": [["In", "2a", 0, 0, 0], ["Ga", "2a", 0.2459, 0, 0.5812], ["Ga", "2a", 0.4981, 0, 0.5038], ["Ga", "2a", 0.7542, 0, 0.0913], ["N", "2a", 0.1994, 0, 0.1997], ["N", "2a", 0.4265, 0, 0.7427], ["N", "2a", 0.6864, 0, 0.6925], ["N", "2a", 0.9374, 0, 0.2919]], "relaxed_in": "r²SCAN", "starting_structure": "an ordered model of a disordered alloy, made by putting other elements into a structure from the Materials Project or the Crystallography Open Database and relaxing it with the learned potential PET-OMat"}, "values": {"slope_at_300_K_meV_per_K": -0.34, "zero_point_shift_meV": -193, "shift_at_300_K_meV": -250, "change_from_0_to_300_K_meV": -57, "band_gap_at_300_K_in_r²SCAN_eV": 1.14, "by_vibrations_at_a_fixed_lattice": {"slope_at_300_K_meV_per_K": -0.26, "zero_point_shift_meV": -155, "shift_at_300_K_meV": -201}, "by_thermal_expansion": {"slope_at_300_K_meV_per_K": -0.08, "zero_point_shift_meV": -38, "shift_at_300_K_meV": -49}, "valence_edge_at_a_fixed_lattice": {"at": "Γ", "slope_at_300_K_meV_per_K": 0.15, "zero_point_shift_meV": 93, "shift_at_300_K_meV": 118}, "conduction_edge_at_a_fixed_lattice": {"at": "Γ", "slope_at_300_K_meV_per_K": -0.12, "zero_point_shift_meV": -63, "shift_at_300_K_meV": -83}, "frohlich_coupling": {"hole": 1.0, "electron": 0.35}, "frohlich_binding_meV": {"hole": 86, "electron": 30}, "frohlich_mass_m_e": {"hole": 1.2, "electron": 0.14}, "mean_electronic_permittivity": 6.0, "mean_static_permittivity": 10.8, "mean_polar_phonon_meV": 84, "mean_phonon_meV": 49, "rms_displacement_along_one_axis_pm": {"N": {"0 K": 4.9, "300 K": 6.5}, "Ga": {"0 K": 3.6, "300 K": 6.1}, "In": {"0 K": 3.3, "300 K": 6.4}}, "volume_change_in_a_learned_potential_percent": {"0 K": 0.74, "300 K": 0.94}, "axes_change_at_300_K_in_a_learned_potential_percent": {"a": 0.35, "b": 0.31, "c": 0.32}}, "measured": ["Measured on InGa3N4 (alloy, P63mc): band gap 2.55 eV (film, 105 nm, 295 K, optical transmission)."], "ground_state": {"method": "r²SCAN", "program": "our DFT code", "energy_above_hull_meV_per_atom": 55, "band_gap_eV": 1.39, "magnetic_order": "none"}, "notes_on_the_results": {"notes": ["A second learned potential, PET-MAD, gives its own expansion, likewise of a structure that it relaxed, which moves the gap by −35 meV at 0 K and −44 meV at 300 K, with a slope of −0.064 meV/K.", "Halving that mesh moves the shifts at 0 and 300 K by 16 and 13 meV, and the slope by 0.02 meV/K.", "In VASP's runs for the vibrations, the gap between the wave vectors of the ground state's edges is 1.38 eV before any shift."]}, "run_times": {"this_property": ["Our DFT code, r²SCAN single point, 8 runs (8 atoms): from 11 s (240 k-points) to 14 s (384 k-points) on 4 vCPUs (AMD EPYC), summing to 1.8 min.", "Our DFT code, r²SCAN DFPT permittivity and Born charges with their ground state (8 atoms, 240 k-points, 1,080-point k-mesh for the density and further k-points of its own for the field's response): 42 s on 16 vCPUs (AMD EPYC).", "The learned potential PET-OMAD, relaxation, and quasi-harmonic phonons in supercells (8-atom unit cell): 2.1 min on 4 vCPUs (AMD EPYC).", "Our DFT code, r²SCAN single point with band energies, 10 runs (8 atoms, 96 k-points): from 6 s (bands at 10 k-points) to 11 s (bands at 85 k-points) on 4 vCPUs (AMD EPYC), summing to 84 s.", "The learned potential PET-MAD, relaxation, and quasi-harmonic phonons in supercells (8-atom unit cell): 2.3 min on 4 vCPUs (AMD EPYC)."]}}